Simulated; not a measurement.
{"formula": "C4H2O4Pb", "space_group": "P2_1/c", "property": "refractive index and optical absorption", "method": {"name": "r²SCAN+rVV10 by independent particles, moved to HSE06's gap, without excitons, local fields, phonons or spin–orbit coupling", "program": "dft", "known_error": "In our tests on 54 crystals with direct gaps over 1.2 eV, it missed the refractive index measured below the gap by 3% on average, while Abbe numbers were about a quarter too high, and absorption near the edge was often only half the measured."}, "notes": ["Local fields would lower the index and the absorption most for light polarised perpendicular to its layers. In our tests on four layered semiconductors, that index less the one within the layers was 0.2 to 0.6 too high, so a large birefringence may be half the real one, and a small one many times too small or of the wrong sign. If p, d or f levels of Pb form a band edge, spin–orbit coupling mixes them, which can brighten a weak or forbidden transition, though not one that parity forbids, and can shrink the spread between polarisations.", "Coordinates of k are in the reciprocal axes of the conventional cell.", "The remaining notes are on the crystal's structure and ground state.", "The gap in r²SCAN+rVV10 is typically 20 to 30% too narrow, by our tests."], "caution": "Some of these results are doubtful; see the notes after them.", "structure": {"cell": {"a": 9.682, "b": 6.851, "c": 8.215, "beta": 110.54}, "sites": [["Pb", "4e", 0.0885, 0.185, 0.3969], ["H", "4e", 0.4342, 0.7238, 0.493], ["H", "4e", 0.516, 0.5681, 0.7763], ["C", "4e", 0.2022, 0.6356, 0.4053], ["C", "4e", 0.301, 0.0468, 0.259], ["C", "4e", 0.3559, 0.6412, 0.5336], ["C", "4e", 0.4021, 0.557, 0.6903], ["O", "4e", 0.1184, 0.721, 0.8951], ["O", "4e", 0.1643, 0.0081, 0.8006], ["O", "4e", 0.1656, 0.068, 0.1592], ["O", "4e", 0.3456, 0.1073, 0.4131]], "relaxed_in": "r²SCAN+rVV10", "starting_structure": "a measured one from the Crystallography Open Database"}, "values": {"refractive_index_at_long_wavelengths": 1.87, "electronic_permittivity": 3.49, "refractive_index_at_589_nm": 1.91, "refractive_index_at_589_nm_by_polarisation": {"at 9° from a": 1.85, "along b": 1.86, "nearly perpendicular to the ab plane": 2.02}, "birefringence_at_long_wavelengths": 0.142, "birefringence_at_589_nm": 0.162, "abbe_number": 27, "onset_of_direct_absorption_at_1_per_μm_eV": 4.66, "onset_above_band_gap_eV": 0.25, "onset_of_direct_absorption_at_10_per_μm_eV": 4.96, "direct_absorption_at_589_nm_per_μm": 0, "efficiency_of_an_ideal_solar_cell_0.5_μm_thick_by_direct_absorption_percent": 0.0}, "ground_state": {"method": "r²SCAN+rVV10", "program": "dft", "energy_above_hull_meV_per_atom": 207, "magnetic_order": "none"}, "notes_on_the_results": {"notes": ["Every transition is moved up by 0.99 eV, which makes the least direct gap 4.41 eV, as in HSE06. That is also its band gap.", "The transition across r²SCAN+rVV10's least direct gap, at the zone-boundary point k = (0.5, 0, 0), is forbidden or nearly so: its Kane energy 2|p|²/m is under 0.01 eV. The first transition at that point whose mean Kane energy is 1 eV or more lies 0.77 eV higher.", "Some polarisation reaches 1 per μm at 4.62 eV, and at 4.74 eV all of them do, a spread of 0.12 eV. The first polarisation lies at 29° from c and the last nearly perpendicular to the bc plane, 71° apart.", "Up to 11 eV, the mean ε₂, smoothed, has peaks of 3.7 at 5.5 eV, 3.7 at 6.3 eV, 4.5 at 7.5 eV and 3.0 at 8.2 eV.", "Spin–orbit coupling, which is left out, narrows the least direct gap by 0.11 eV, and may move the onsets by as much.", "The onsets share the error of HSE06's gap. In our tests on crystals other than halides to which it gave 4 to 6 eV, HSE06 missed 14 measured band gaps by 0.4 eV on average, nearly always too narrow, and 28 edges of absorption by as much, either way."]}, "run_times": {"this_property": ["HSE06 single point with band energies (44 atoms, 12 k-points, bands at 6 k-points): 37 s on 16 vCPUs (AMD EPYC).", "r²SCAN+rVV10 single point with independent-particle optics, 2 runs (44 atoms, 36 k-points): 24 s (1 k-point for the optics, 65 empty bands) and 6.2 min (117 empty bands) on 16 vCPUs (AMD EPYC).", "Together these used 1.9 vCPU-hours."]}}